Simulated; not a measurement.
{"series": "Ions by the loss of L from IrHL (L neutral), in the gas", "what_changes": "the ligand L", "about": "These values are gathered from the members' own records, and the series may have further members that aren't given here. A pair of members is compared in the methods that have both. The methods disagree on it if two put it in opposite orders, each by more than any stated margin, and it's otherwise too close to tell if one is within that margin. Signs are counted likewise. A percentage is null where the mean size is within the margin. Agreement between methods doesn't show that they're right.", "quantities": [{"quantity": "the threshold at 0 K of dissociative ionisation, in eV", "methods_and_checks": ["A threshold is the least energy that an electron has to bring for the parts at rest, with no barrier or resonance calculated, and a negative one means that the step gives out energy. Single points in PySCF, in a triple-zeta basis with diffuse functions (quadruple zeta for CCSD(T)), on ωB97X-D3(BJ) structures, with a shared spin–orbit shift and, unless the value is vertical, zero-point energy. A member may never have been made. Each ion has the lowest form that any start reached. Other isomers weren't searched for, and may lie lower. The check that follows covers only the members that are marked as within it. On 16 measured thresholds of dissociative ionisation (of halomethanes, three hydrides and three carbonyls), ωB97M-V is off by a mean of 0.25 eV (2.1%), which passes the limit of 3% that was set beforehand, as do its trends."], "members": [{"member": "e⁻ + IrH(chd) → IrH⁺ + chd + 2 e⁻ (L = chd, 1,3-cyclohexadiene)", "note": "CCSD(T) is unsure, since its triples move it by 0.70 eV for this value.", "ωB97M-V": 11.68, "PBE0-D3(BJ)": 11.92, "r²SCAN-D4": 12.08, "B2GP-PLYP-D3(BJ)": 12.18, "CCSD(T)": 11.89}, {"member": "e⁻ + IrH(CO) → IrH⁺ + CO + 2 e⁻ (L = CO, carbonyl)", "note": "CCSD(T) is unsure, since its triples move it by 0.66 eV for this value. The spin–orbit shift, which is only rough for a transition metal's ions, is 0.36 eV for this value.", "ωB97M-V": 10.9, "PBE0-D3(BJ)": 11.36, "r²SCAN-D4": 11.64, "B2GP-PLYP-D3(BJ)": 11.5, "CCSD(T)": 11.19}, {"member": "e⁻ + IrH(PF3) → IrH⁺ + PF3 + 2 e⁻ (L = PF3, trifluorophosphine)", "note": "The spin–orbit shift, which is only rough for a transition metal's ions, is 0.40 eV for this value.", "ωB97M-V": 10.84, "PBE0-D3(BJ)": 11.11, "r²SCAN-D4": 11.35, "B2GP-PLYP-D3(BJ)": 11.37, "CCSD(T)": 11.18}], "agreement": {"margin": 0.05, "all methods": {"on_each_member's_sign": {"agree": 3, "disagree": 0}, "on_each_pair's_order": {"agree": 2, "disagree": 0, "too_close_to_tell": 1}}, "PBE0-D3(BJ) against ωB97M-V": {"on_each_member's_sign": {"agree": 3, "disagree": 0}, "on_each_pair's_order": {"agree": 3, "disagree": 0}, "mean_difference": 0.323, "mean_absolute_difference_as_percent_of_the_mean_size": 2.9, "mean_absolute_difference_in_changes_between_members_as_percent_of_their_mean_size": 26.2}, "r²SCAN-D4 against ωB97M-V": {"on_each_member's_sign": {"agree": 3, "disagree": 0}, "on_each_pair's_order": {"agree": 3, "disagree": 0}, "mean_difference": 0.55, "mean_absolute_difference_as_percent_of_the_mean_size": 4.9, "mean_absolute_difference_in_changes_between_members_as_percent_of_their_mean_size": 40.5}, "B2GP-PLYP-D3(BJ) against ωB97M-V": {"on_each_member's_sign": {"agree": 3, "disagree": 0}, "on_each_pair's_order": {"agree": 3, "disagree": 0}, "mean_difference": 0.543, "mean_absolute_difference_as_percent_of_the_mean_size": 4.9, "mean_absolute_difference_in_changes_between_members_as_percent_of_their_mean_size": 11.9}, "CCSD(T) against ωB97M-V": {"on_each_member's_sign": {"agree": 3, "disagree": 0}, "on_each_pair's_order": {"agree": 2, "disagree": 0, "too_close_to_tell": 1}, "mean_difference": 0.28, "mean_absolute_difference_as_percent_of_the_mean_size": 2.5, "mean_absolute_difference_in_changes_between_members_as_percent_of_their_mean_size": 15.5}}}, {"quantity": "the threshold at 0 K of dissociative attachment, with the electron on what remains, in eV", "methods_and_checks": ["A threshold is the least energy that an electron has to bring for the parts at rest, with no barrier or resonance calculated, and a negative one means that the step gives out energy. Single points in PySCF, in a triple-zeta basis with diffuse functions (quadruple zeta for CCSD(T)), on ωB97X-D3(BJ) structures, with a shared spin–orbit shift and, unless the value is vertical, zero-point energy. A member may never have been made. Each ion has the lowest form that any start reached. Other isomers weren't searched for, and may lie lower. Thresholds of attachment aren't checked against measurements."], "members": [{"member": "e⁻ + IrH(chd) → IrH⁻ + chd (L = chd, 1,3-cyclohexadiene)", "note": "In the reference determinant of B2GP-PLYP-D3(BJ), IrH⁻ is a mixture of spins (⟨S²⟩ is 1.06, against 0.75 for a pure doublet), which makes B2GP-PLYP-D3(BJ) less sure.", "ωB97M-V": 1.73, "PBE0-D3(BJ)": 1.91, "r²SCAN-D4": 1.95, "B2GP-PLYP-D3(BJ)": 2.18, "CCSD(T)": 1.74}, {"member": "e⁻ + IrH(CO) → IrH⁻ + CO (L = CO, carbonyl)", "note": "In the reference determinant of B2GP-PLYP-D3(BJ), IrH⁻ is a mixture of spins (⟨S²⟩ is 1.06, against 0.75 for a pure doublet), which makes B2GP-PLYP-D3(BJ) less sure.", "ωB97M-V": 0.95, "PBE0-D3(BJ)": 1.36, "r²SCAN-D4": 1.51, "B2GP-PLYP-D3(BJ)": 1.5, "CCSD(T)": 1.03}, {"member": "e⁻ + IrH(PF3) → IrH⁻ + PF3 (L = PF3, trifluorophosphine)", "note": "The spin–orbit shift, which is only rough for a transition metal's ions, is 0.31 eV for this value. In the reference determinant of B2GP-PLYP-D3(BJ), IrH⁻ is a mixture of spins (⟨S²⟩ is 1.06, against 0.75 for a pure doublet), which makes B2GP-PLYP-D3(BJ) less sure.", "ωB97M-V": 0.89, "PBE0-D3(BJ)": 1.11, "r²SCAN-D4": 1.21, "B2GP-PLYP-D3(BJ)": 1.37, "CCSD(T)": 1.02}], "agreement": {"margin": 0.05, "all methods": {"on_each_member's_sign": {"agree": 3, "disagree": 0}, "on_each_pair's_order": {"agree": 2, "disagree": 0, "too_close_to_tell": 1}}, "PBE0-D3(BJ) against ωB97M-V": {"on_each_member's_sign": {"agree": 3, "disagree": 0}, "on_each_pair's_order": {"agree": 3, "disagree": 0}, "mean_difference": 0.27, "mean_absolute_difference_as_percent_of_the_mean_size": 22.7, "mean_absolute_difference_in_changes_between_members_as_percent_of_their_mean_size": 27.4}, "r²SCAN-D4 against ωB97M-V": {"on_each_member's_sign": {"agree": 3, "disagree": 0}, "on_each_pair's_order": {"agree": 3, "disagree": 0}, "mean_difference": 0.367, "mean_absolute_difference_as_percent_of_the_mean_size": 30.8, "mean_absolute_difference_in_changes_between_members_as_percent_of_their_mean_size": 40.5}, "B2GP-PLYP-D3(BJ) against ωB97M-V": {"on_each_member's_sign": {"agree": 3, "disagree": 0}, "on_each_pair's_order": {"agree": 3, "disagree": 0}, "mean_difference": 0.493, "mean_absolute_difference_as_percent_of_the_mean_size": 41.5, "mean_absolute_difference_in_changes_between_members_as_percent_of_their_mean_size": 11.9}, "CCSD(T) against ωB97M-V": {"on_each_member's_sign": {"agree": 3, "disagree": 0}, "on_each_pair's_order": {"agree": 2, "disagree": 0, "too_close_to_tell": 1}, "mean_difference": 0.0733, "mean_absolute_difference_as_percent_of_the_mean_size": 6.2, "mean_absolute_difference_in_changes_between_members_as_percent_of_their_mean_size": 14.3}}}]}